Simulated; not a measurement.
{"property": "capture of carriers at a defect's level", "host": "monoclinic HfO₂", "formula": "HfO2", "space_group": "P2_1/c", "defect": "In on a site of Hf next to Nb on a site of Hf", "symbol": "In_Hf–Nb_Hf", "level": "(-1/-2)", "series": ["Capture at the levels of In_Hf–Nb_Hf in monoclinic HfO₂", "Capture at the (-1/-2) level of In_Hf in monoclinic HfO₂, alone and with a neighbouring defect", "Capture at the (-1/-2) level of Nb_Hf in monoclinic HfO₂, alone and with a neighbouring defect"], "method": "Every value is calculated by DFT, and not measured, in our plane-wave PAW DFT code. Each is under its method's name: the screened hybrid HSE06; DD-r²SCAN, which is r²SCAN with a share of 1/ε∞ = 0.22 of unscreened exact exchange; the middle-range hybrid HISS; or plain r²SCAN, whose gap is too narrow. The cell has 144 sites, on r²SCAN's lattice, with one mean-value k-point and smooth cutoffs centred on 510 eV (HSE06 and HISS) and 540 eV (DD-r²SCAN and r²SCAN). Each charge's start came from a search of many sites, shapes and spins in r²SCAN and HSE06, on an earlier build. HSE06 relaxed those starts. To find two states that a downhill path joins, one charge's structure is then given the other charge and relaxed. Each method relaxed both states at those spins, and followed each along the line through the minima, with closed shells kept unpolarised. Lower electronic states were searched for at both minima's structures, and not at the other points. The points take a looser SCF tolerance than the default, which moved a test's energy by under 0.2 meV. Where the carrier leaves its orbital on the defect, the difference of the two curves is extended as a straight line. Levels have Kumagai and Oba's correction (Phys. Rev. B 89, 195205), and count from that method's own band edges. The ions beyond the cell are added, as a second vibration that a point charge displaces, to the relaxation energies, Huang–Rhys factors, light, barriers and cross-sections. Cross-sections follow Alkauskas, Yan and Van de Walle (Phys. Rev. B 90, 075202), on each method's anharmonic curves. All take HSE06's electron–phonon coupling with the bands within 26 meV of the edge, uncorrected for the cell's charge, and a point charge's Sommerfeld factor at HSE06's harmonic mean mass. That analysis is by our own code. There is no spin–orbit coupling, dispersion term, vibrational entropy or narrowing of the gap by vibrations.", "lab_check": {"result": "This kind missed most of the marks that were set before it was compared with measurements. Only its levels passed. The figures are HSE06's, mostly for Si, Ge and GaN, and no gate oxide or silicon nitride was checked.", "levels": "Passed in HSE06 and DD-r²SCAN, and missed in the other two. 55 of 57 were found, and missed by 0.13 eV on average (10% of the gap), and by up to 0.67. DD-r²SCAN's missed by 0.13, HISS's by 0.18 and r²SCAN's by 0.28. Differences within a host missed by 0.14 eV, which is 90% of their mean size, though those over 0.2 eV had the right sign in 93% of pairs. The only three in oxides (Ga₂O₃ and ZnO) were all about 0.4 eV too shallow (34 to 71% of their depth). HSE06's gaps of GaN and AlN are 8% too narrow, and the other hybrids' 5 to 16% too wide. Oxides' gaps may be further off.", "relaxation_energies": "Missed. 20 were too large by 0.17 eV on average (53% of the measured mean), as an offset and not a factor, and the other hybrids' were larger still. In GaN about 0.07 eV of that comes from how the measured ones are defined. Changes within a host were good to 28%, and those over 0.1 eV had the right sign in 96% of pairs. Ten phonon energies were 37% too low, largely as they leave out the ions beyond the cell.", "light": "Missed. All 16 energies were too low, by 0.45 eV on average (17%; DD-r²SCAN's missed by 12% and HISS's by 11%) and by up to 1.3 in ZnO, though changes over 0.2 eV within a host all had the right sign. Ten widths in GaN were within 11% on average, but their order was unreliable.", "cross_sections": "Missed badly. 30 of 44 got a value. The 16 that release under three times their relaxation energy were off by a median factor of 10, and by up to 10⁵. The other 14 were off by a median factor of about 6,000, and by up to 10¹⁰ or more, nearly all too low, as were all 7 at attractive centres.", "barriers": "Missed. The cross-sections' own had a value for only 11, which missed by 0.02 eV on average, or as much as their size. Of the 16 classical barriers on the curves, 8 were under 0.1 eV, and the rest were 0.12 to 2.3 eV. So a high barrier or a small cross-section here doesn't show that the real capture is slow."}, "known_error": "A random sample, of 69 levels of 25 defects, was repeated in HSE06 in a cell about twice as large, at one k-point. In gaps over 2 eV the levels moved by 0.3% of the gap on average, the relaxation energies by 1.5% of their mean and the barriers by 5% of theirs. In narrower gaps those were 1.3%, 7% and 27%, the last mostly in a few cases. Cross-sections typically moved under twofold, but at worst by over 10⁵ (in Ge). By the later, fuller set of those repeats, about one in nine distances between the minima, and one in seven Huang–Rhys factors, moved by 10% or more. Searching 26 crossings in all coordinates changed their barriers by about 20% of their mean, and lowered 5 by over 0.1 eV. In a small cell, VASP's HSE06 repeated 172 sums of the two relaxation energies to 0.3% of their mean in the wider gaps, and to 0.5% in the narrower. In one more it ended in another electronic state, and was 55% higher. A barrier that rests on an extended curve is rough. Searching 61 defects again, with three times the random moves, found a lower state at 7 of their 183 stable charges (4%).", "definitions": "Q is the mass-weighted distance along the straight line from the higher charge's minimum (x = 0) to the lower's (x = 1). A charge's relaxation energy is its energy at the other's structure above its own minimum. Its phonon energy is from the cell's curvature along Q about that minimum, and its Huang–Rhys factor counts the phonons in its relaxation. A barrier on the curves is the least classical energy at which the two states meet, with the carrier at its band's edge. Tunnelling or a crossing off the line can make a real activation energy far lower, and a repulsive centre's field adds to it. Marcus's is (released − λ)²/4λ, for the mean relaxation energy λ, where the two are within twofold. A capture is inverted if it releases more than the final charge's relaxation energy. Light's energies are vertical ones, between the level and that band's edge. They're given where they lie in the gap and both charges keep the carrier on the defect, and don't show that it glows. A width is at half height, for a Gaussian. It takes one vibration along the line for all those in the cell, and so is narrower than they would give wherever soft and stiff ones both take part. A cross-section is for direct capture by many phonons alone, into one final structure, and is the coefficient over √(3kT/m), with the density-of-states mass. It leaves out capture through excited or hydrogen-like states, other vibrations, Auger capture and light, so a real one can be far larger. The carrier is taken to be in its band, though many oxides trap holes by themselves. A host's atom between the sites, with an empty site beside it, has sometimes just swung aside by about 1 Å, with its bonds whole. A small v is a vacancy.", "notes_with_values_in_HSE06_unless_they_name_another_method": ["In this host HSE06 traps a hole with no defect, about 0.11 eV from its band's edge. So a defect binds one only by as much as its level is deeper than that.", "Some of these results are doubtful; see the notes after them."], "band_gap_eV": {"HSE06": 5.72, "DD-r²SCAN": 6.58, "HISS": 6.58, "r²SCAN": 4.59}, "level_above_valence_band_eV": {"HSE06": 4.77, "DD-r²SCAN": 5.11, "HISS": 5.3, "r²SCAN": 4.0}, "distance_between_the_minima_u½Å": {"HSE06": 1.46, "DD-r²SCAN": 1.45, "HISS": 1.45, "r²SCAN": 1.39}, "longest_move_of_an_atom_Å": {"HSE06": 0.11, "DD-r²SCAN": 0.11, "HISS": 0.11, "r²SCAN": 0.1}, "part_of_each_relaxation_energy_from_ions_beyond_the_cell_eV": 0.28, "states": [{"charge": -1, "net_spin_μB": 1, "structure_in_HSE06": "One Nb lies on a 7-fold site of Hf, with 7 O at 2.01 to 2.26 Å. One In lies on a 7-fold site of Hf, with 7 O at 2.10 to 2.41 Å. Those two atoms are 3.58 Å apart.", "relaxation_energy_eV": {"HSE06": 0.91, "DD-r²SCAN": 0.96, "HISS": 1.01, "r²SCAN": 0.82}, "phonon_energy_meV": {"HSE06": 51, "DD-r²SCAN": 53, "HISS": 55, "r²SCAN": 49}, "Huang_Rhys_factor": {"HSE06": 16.0, "DD-r²SCAN": 16.0, "HISS": 17.0, "r²SCAN": 14.0}}, {"charge": -2, "net_spin_μB": 2, "structure_in_HSE06": "One Nb lies on a 7-fold site of Hf, with 7 O at 2.11 to 2.26 Å. One In lies on a 7-fold site of Hf, with 7 O at 2.11 to 2.33 Å. Those two atoms are 3.56 Å apart.", "relaxation_energy_eV": {"HSE06": 0.88, "DD-r²SCAN": 0.94, "HISS": 0.99, "r²SCAN": 0.75}, "phonon_energy_meV": {"HSE06": 48, "DD-r²SCAN": 51, "HISS": 52, "r²SCAN": 46}, "Huang_Rhys_factor": {"HSE06": 16.0, "DD-r²SCAN": 16.0, "HISS": 17.0, "r²SCAN": 14.0}}], "electron_capture": {"reaction": "In_Hf–Nb_Hf(-1) + e⁻ → In_Hf–Nb_Hf(-2)", "centre": "repulsive", "energy_released_eV": {"HSE06": 0.95, "DD-r²SCAN": 1.47, "HISS": 1.28, "r²SCAN": 0.59}, "barrier_on_the_curves_eV": {"HSE06": 0.0, "DD-r²SCAN": 0.08, "HISS": 0.02, "r²SCAN": 0.01}, "Marcus's_barrier_eV": {"HSE06": 0.0, "DD-r²SCAN": 0.07, "HISS": 0.02, "r²SCAN": 0.01}, "emitted_light_eV": {"HSE06": 0.07, "DD-r²SCAN": 0.53, "HISS": 0.29}, "absorbed_light_that_frees_the_carrier_eV": {"HSE06": 1.86, "DD-r²SCAN": 2.42, "HISS": 2.28, "r²SCAN": 1.41}, "direct_multiphonon_cross_section_at_300_K_cm²": {"HSE06": 2.6e-17, "DD-r²SCAN": 4.7e-18, "HISS": 1.6e-17, "r²SCAN": 1.8e-17}, "its_range_among_the_hybrids_in_decades": 0.7, "in_HSE06": {"coupling_eV_per_u½Å": 0.022, "coupling_taken_at": "In_Hf–Nb_Hf(-2)", "Sommerfeld_factor_at_300_K": 0.009, "coefficient_at_300_K_cm³_per_s": 2.4e-10, "cross_section_cm²": {"150 K": 6.9e-18, "450 K": 4.4e-17}, "its_activation_energy_near_300_K_eV": 0.04}}, "hole_capture": {"reaction": "In_Hf–Nb_Hf(-2) + h⁺ → In_Hf–Nb_Hf(-1)", "centre": "attractive", "energy_released_eV": {"HSE06": 4.77, "DD-r²SCAN": 5.11, "HISS": 5.3, "r²SCAN": 4.0}, "barrier_rests_on_an_extended_curve_in": "HSE06, DD-r²SCAN, HISS and r²SCAN", "barrier_on_the_curves_eV": {"HSE06": "over 2.5", "DD-r²SCAN": "over 2.5", "HISS": "over 2.5", "r²SCAN": "over 2.5"}, "Marcus's_barrier_eV": {"HSE06": "over 2.5", "DD-r²SCAN": "over 2.5", "HISS": "over 2.5", "r²SCAN": "over 2.5"}, "emitted_light_eV": {"HSE06": 3.86, "DD-r²SCAN": 4.16, "HISS": 4.29, "r²SCAN": 3.18}, "its_width_at_0_K_eV": {"HSE06": 0.55, "DD-r²SCAN": 0.56, "HISS": 0.58, "r²SCAN": 0.52}, "absorbed_light_that_frees_the_carrier_eV": {"HSE06": 5.65, "DD-r²SCAN": 6.05, "HISS": 6.29}, "doubts_on_the_cross_section": "In HSE06 the capture releases over three times its relaxation energy, where one vibration gives far too little, and other routes usually take over. An attractive centre often captures much faster through its hydrogen-like states.", "direct_multiphonon_cross_section_at_300_K_cm²": {"HSE06": "under 1e-24", "DD-r²SCAN": "under 1e-24", "HISS": "under 1e-24", "r²SCAN": "under 1e-24"}, "in_HSE06": {"coupling_eV_per_u½Å": 0.024, "coupling_taken_at": "In_Hf–Nb_Hf(-1)", "Sommerfeld_factor_at_300_K": 30.0}}, "agreement_between_methods": {"the_level_lies": {"in the gap's upper half": "HSE06, DD-r²SCAN, HISS and r²SCAN"}, "the_lower_barrier_on_the_curves_is": {"the electron's": "HSE06, DD-r²SCAN, HISS and r²SCAN"}, "the_electron's_capture_is": {"inverted": "HSE06, DD-r²SCAN and HISS", "not inverted": "r²SCAN"}, "the_hole's_capture_is": {"inverted": "HSE06, DD-r²SCAN, HISS and r²SCAN"}, "range_of_λ_among_the_hybrids_as_percent_of_its_mean": 11}, "atoms_in_HSE06": {"orbital_that_takes_the_carrier": "By Löwdin's projections at x = 0.5 and one k-point, which can make like atoms differ, it has 74% on Nb1 (mostly d), and 2% on the half of the atoms that is furthest from the defect.", "bonds_and_near_distances_that_change_most_Å_from_-1_to_-2": ["O1–Nb1 2.012 → 2.130", "O6–Nb1 2.103 → 2.188", "Hf1–O1 2.062 → 1.987", "O6–In1 2.407 → 2.334", "O7–Nb1 2.158 → 2.228", "O3–Nb1 2.077 → 2.139"], "columns": "atom | place at x = 0, in Å from the defect's middle | move to x = 1, in Å | moments at x = 0 and 1, in μB | Bader charges likewise", "nearest_atoms": ["Nb1 | -0.90 -0.20 -1.53 | 0.05 0.02 -0.02 | 0.77 1.49 | 2.56 2.13", "In1 | 0.90 0.20 1.53 | 0.00 0.01 -0.01 | 0.01 0.01 | 2.05 2.04", "O1 | -2.08 -1.66 -0.80 | -0.04 -0.06 0.02 | 0.02 0.05 | -1.32 -1.34", "O2 | -2.60 0.93 -1.81 | -0.04 0.00 0.00 | 0.03 0.03 | -1.33 -1.34", "O3 | -1.61 -0.81 -3.38 | -0.04 -0.05 -0.03 | 0.01 0.03 | -1.33 -1.35", "O4 | 2.69 -0.86 1.84 | 0.00 0.00 0.00 | 0.00 0.00 | -1.34 -1.34", "O5 | 2.05 1.79 0.77 | 0.04 -0.01 0.00 | 0.00 0.00 | -1.34 -1.34", "O6 | -0.35 1.32 -0.19 | 0.06 0.05 0.07 | 0.02 0.04 | -1.37 -1.38", "O7 | 0.67 -1.29 -2.52 | 0.09 -0.03 -0.05 | 0.02 0.04 | -1.39 -1.40", "O8 | 0.19 -1.23 0.06 | 0.05 -0.03 0.01 | 0.01 0.03 | -1.35 -1.37", "O9 | 1.66 0.92 3.49 | 0.00 0.00 -0.01 | 0.00 0.00 | -1.35 -1.35", "O10 | -0.72 1.38 2.54 | -0.02 0.00 0.03 | 0.00 0.00 | -1.40 -1.40", "O11 | 0.19 1.35 -2.75 | 0.03 0.04 0.00 | 0.01 0.03 | -1.39 -1.40", "O12 | -0.23 -1.35 2.74 | -0.01 0.01 0.00 | 0.00 0.00 | -1.39 -1.39", "Hf1 | -3.79 -2.77 -1.08 | 0.02 0.00 0.01 | 0.01 0.02 | 2.77 2.75"]}, "curves_in_HSE06": {"columns": "x | Q in u½Å | the cell's energy in eV above its own minimum, of In_Hf–Nb_Hf(-1) | of In_Hf–Nb_Hf(-2). Brackets mark a point that the curve leaves out, as one charge's electrons are changing their state there or before it, and a dash one that wasn't obtained.", "points": ["-1.93 | -2.80 | 2.582 | –", "-1.42 | -2.07 | 1.405 | –", "-0.94 | -1.38 | 0.607 | (1.837)", "-0.47 | -0.68 | 0.145 | 1.239", "0.00 | 0.00 | 0.000 | 0.591", "0.25 | 0.36 | 0.040 | 0.335", "0.50 | 0.73 | 0.160 | 0.149", "0.75 | 1.09 | 0.357 | 0.037", "1.00 | 1.46 | 0.627 | 0.000", "1.48 | 2.16 | 1.355 | 0.139", "2.01 | 2.92 | (2.417) | 0.598", "2.54 | 3.70 | – | 1.397", "3.11 | 4.53 | – | 2.597"]}, "host_crystal": {"primitive_cell_Å": ["5.1136 0.0000 -0.0068", "0.0000 5.1816 0.0000", "-0.8647 0.0000 5.2237"], "supercell_matrix": [[-1, 2, -1], [1, 2, 1], [2, -1, -1]], "nearest_image_Å": 12.4, "means_over_directions_in_r²SCAN": {"optical_permittivity": 4.55, "static_permittivity": 17.6, "mean_longitudinal_optical_phonon_meV": 83}, "masses_of_one_band_and_valley_in_HSE06": {"electron": {"density_of_states": 1.6, "harmonic_mean": 1.3}, "hole": {"density_of_states": 3.1, "harmonic_mean": 2.7}}}, "notes_on_the_results": {"notes_with_values_in_HSE06_unless_they_name_another_method": ["This In_Hf–Nb_Hf(-1) lies 0.05 eV above the lowest that was found at that charge. The level between the two charges' lowest states is at 4.82 eV from the valence band's edge.", "In the search for starts this pair at -2 lay above its separated parts at every Fermi level, so there it isn't bound, and would last only while they can't move."]}, "run_times": ["HSE06 relaxation and search for lower electronic states in our DFT code, 3 runs (144 atoms): 43 to 70 s each on one H100.", "HSE06 in our DFT code: both charges' relaxations, the points of both curves, and the searches for lower electronic states (144 atoms): 363 s on one H100.", "HSE06 relaxation of the perfect supercell, and band edges in the primitive cell, in our DFT code (144 atoms): 19 s on one H200.", "HSE06 electron–phonon couplings with the band edges in our DFT code (144 atoms): 246 s on one H100.", "DD-r²SCAN in our DFT code: both charges' relaxations, the points of both curves, and the searches for lower electronic states (144 atoms): 443 s on one H100.", "DD-r²SCAN relaxation of the perfect supercell, and band edges in the primitive cell, in our DFT code (144 atoms): 17 s on one H200.", "HISS in our DFT code: both charges' relaxations, the points of both curves, and the searches for lower electronic states (144 atoms): 443 s on one H100.", "HISS relaxation of the perfect supercell, and band edges in the primitive cell, in our DFT code (144 atoms): 49 s on one H200.", "r²SCAN in our DFT code: both charges' relaxations, the points of both curves, and the searches for lower electronic states (144 atoms): 1,531 s on 32 vCPUs (Intel Xeon 6975P-C).", "r²SCAN relaxation of the perfect supercell, and band edges in the primitive cell, in our DFT code (144 atoms): 20 s on 32 vCPUs (AMD EPYC)."]}